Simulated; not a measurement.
{"formula": "Co4ZnGa11", "space_group": "P2/m", "property": "optical response and colour of a metal", "method": {"name": "r²SCAN", "program": "dft", "known_error": "In our tests on 21 metals, its reflectance near 633 nm missed the measured one by 4 percentage points in the median, but by 19 to 28 in copper, TiN and AuAl₂, and in an earlier test by 38 in VN."}, "notes": ["The spectrum is that of independent particles, without local fields or spin–orbit coupling. The free electrons' damping isn't calculated, but taken as 0.1 eV. The transitions between bands are smeared by 0.1 eV, and their lifetimes, which would smooth peaks and dips, are left out.", "A reflectance is a flat surface's at normal incidence, and the colour is that of its mirror reflection in daylight. They and ε are means over polarisations. The film is free-standing and has that mean ε, and the sunlight is AM1.5G. The sphere is far smaller than the wavelength, and a value for a range is a mean over photon energy.", "The lowest plasmon is taken as the first energy at which ε₁ rises through zero with an ε₂ under 2, or under 5 if that zero is sharp. The strongest peak of energy loss can lie far higher. Over 8 eV ε₁ often grazes zero, so the plasmon can be many eV wide, and another zero could have counted. Its energy hasn't been tested against measurement."], "structure": {"cell": {"a": 6.18, "b": 6.32, "c": 6.237, "beta": 90.1}, "sites": [["Co", "2m", 0.1585, 0, 0.6478], ["Co", "2n", 0.3443, 0.5, 0.1569], ["Zn", "1a", 0, 0, 0], ["Ga", "1b", 0, 0.5, 0], ["Ga", "1g", 0.5, 0, 0.5], ["Ga", "1h", 0.5, 0.5, 0.5], ["Ga", "4o", 0.1497, 0.2357, 0.3391], ["Ga", "4o", 0.346, 0.254, 0.8506]], "relaxed_in": "r²SCAN", "starting_structure": "a calculated one from the Materials Project"}, "values": {"unscreened_plasma_energy_of_free_electrons_eV": 2.22, "least_unscreened_plasma_energy_over_polarisations_eV": 1.73, "polarisation_of_plasmon_and_onset": "in the direction in which the crystal conducts best", "lowest_plasmon_eV": 14.86, "interband_onset_eV": null, "reflectance_percent": {"450 nm": 51, "550 nm": 50, "633 nm": 48, "650 nm": 47}, "permittivity_at_633_nm": {"ε1": 18, "ε2": 18}, "interband_ε2": {"0.5 eV": 18, "0.75 eV": 22, "1 eV": 21, "1.25 eV": 14, "1.5 eV": 14, "2 eV": 19, "3 eV": 24, "5 eV": 12}, "colour_CIELAB": {"L*": 75, "a*": 0, "b*": -2, "C*": 2}, "sunlight_absorbed_by_an_opaque_piece_percent": 51, "daylight_through_a_10_nm_film_percent": 20, "width_of_hyperbolic_range_eV": 0.0, "absorption_of_a_small_sphere_in_water_um2_per_um3": {"400 to 700 nm": 7.0, "700 to 1350 nm": 3.7}, "mean_interband_ε2_from_800_to_2500_nm": 18}, "ground_state": {"method": "r²SCAN", "program": "dft", "energy_above_hull_meV_per_atom": 0, "magnetic_order": "none"}, "notes_on_the_results": {"notes": ["The free electrons' plasma energy is 2.22 eV (2.9 along b, 1.9 at 10° from a and 1.7 nearly perpendicular to the ab plane). The plasmon is given for light polarised in the direction in which the crystal conducts best. That polarisation's ε₁ first rises through zero at 0.50 eV, but with an ε₂ of 33 that is too damped to count as a plasmon. The lowest zero that is sharp, or has little loss, is the plasmon at 14.86 eV.", "Up to 8 eV, the mean ε₂ of the transitions between bands has a local peak of 31 at 3.6 eV. For light polarised in the direction in which the crystal conducts best, the ε₂ of the transitions between bands is already over 1 at 0.3 eV, the lowest energy that is looked at, so no onset is given. A clear window, in which it stays under 1 just above the plasmon, is looked for only where the plasmon lies under 5 eV.", "At 633 nm, depending on the polarisation, the reflectance runs from 43 to 50%, a contrast of 8 points by the unrounded values.", "The absorption of a small sphere of it in water has no strong, clear peak between 0.5 and 5 eV, but rises to 40 μm² per μm³ by 5 eV. The sphere's plasmon needs ε₁ near −3.5 and a small ε₂.", "From 0.33 eV to 0.49 eV, ε₁ is negative for one polarisation and positive for another, and that is the widest of several such stretches. But to count as hyperbolic it has to be larger in size than ε₂ in both, and no such range is 0.05 eV wide. Within that stretch it comes nearest at 0.41 eV, where ε is −19 + 39i along b and 10 + 22i at 21° from c."]}, "run_times": {"this_property": ["r²SCAN single point with independent-particle optics (16 atoms, 250 k-points, 208 bands, k·p interpolation between the k-points): 81 s on 16 vCPUs (AMD EPYC)."]}}